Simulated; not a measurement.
{"formula": "Zr2MoRh", "space_group": "Fm-3m", "property": "plasma frequency and Fermi velocity", "method": {"name": "r²SCAN", "program": "The DFT code and BoltzTraP2 26.3.1", "known_error": "In our tests on 28 metals, its plasma frequencies missed the measured ones by 13% in the median and were mostly too high, most of all in the magnets Fe and FeSn, at 1.7 and 2.6 times the measured."}, "notes": ["BoltzTraP2 interpolated the bands from 256 irreducible k-points. The sums over the Fermi surface are at 300 K, without spin–orbit coupling. The plasma frequency is Drude's, unscreened. All electrons are taken to have one mean free path λ, which isn't calculated. Correlations that make electrons heavier are left out."], "structure": {"cell": {"a": 6.586}, "sites": [["Zr", "8c", 0.25, 0.25, 0.25], ["Mo", "4a", 0, 0, 0], ["Rh", "4b", 0.5, 0.5, 0.5]], "relaxed_in": "r²SCAN", "starting_structure": "a calculated one from the Alexandria database"}, "values": {"plasma_frequency_eV": 5.34, "rms_fermi_velocity_1e5_m_per_s": 5.19, "resistivity_times_mean_free_path_1e-16_ohm_m2": 10.2}, "ground_state": {"method": "r²SCAN", "program": "dft", "energy_above_hull_meV_per_atom": 40, "magnetic_order": "none"}, "notes_on_the_results": {"notes": ["On their own k-mesh, these sums have 0.72 states per eV and atom at the Fermi level."]}, "run_times": {"this_property": ["r²SCAN single point with band energies, 5 runs (4 atoms, 9×9×9 k-mesh): from 6 s (bands at 45 k-points) to 14 s (bands at 256 k-points) on 4 vCPUs, summing to 49 s.", "BoltzTraP2, band interpolation and Boltzmann transport, 3 runs (4 atoms, 4 bands): from 8 s (104 irreducible k-points) to 10 s (45 irreducible k-points) on 4 vCPUs (Intel Xeon), summing to 27 s.", "Together these used 5.1 vCPU-minutes."]}}